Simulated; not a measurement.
{"formula": "Cs3Pb2SnCl9", "space_group": "P-3m1", "property": "refractive index and optical absorption", "method": {"name": "r²SCAN with spin–orbit coupling, by independent particles, with the shift that would give HSE06's gap without the coupling, and without excitons, local fields or phonons", "program": "dft", "known_error": "In our tests it missed 15 measured gaps of compounds of Tl, Pb or Bi by 0.4 eV on average, mostly too low, and eight refractive indices were 4% too high."}, "notes": ["Each transition is smeared by 0.1 eV, which limits how well an onset is placed.", "If this is a halide perovskite, its gap with the coupling is far too narrow: in our tests by 0.5 eV with germanium, and in static cubic cells by 1.1 to 2.1 with tin and 1.5 with lead.", "The remaining notes are on the crystal's structure and ground state.", "Without spin–orbit coupling, the gap in r²SCAN+rVV10 of a compound of Pb, Bi or Po can be far wider than the real one, as it is in PbTe and Bi₂Te₃.", "With spin–orbit coupling a gap in r²SCAN+rVV10 is usually too narrow, so it needn't be nearer the real one than the gap without."], "caution": "Some of these results are doubtful; see the notes after them.", "structure": {"cell": {"a": 7.91, "c": 9.687}, "sites": [["Cs", "1a", 0, 0, 0], ["Cs", "2d", "1/3", "2/3", 0.3334], ["Pb", "2d", "1/3", "2/3", 0.8305], ["Sn", "1b", 0, 0, 0.5], ["Cl", "3e", 0.5, 0, 0], ["Cl", "6i", 0.1646, 0.8354, 0.6641]], "relaxed_in": "r²SCAN+rVV10", "starting_structure": "a calculated one from the Alexandria database"}, "values": {"refractive_index_at_long_wavelengths": 2.09, "electronic_permittivity": 4.37, "refractive_index_at_589_nm": 2.29, "birefringence_at_long_wavelengths": 0.0, "birefringence_at_589_nm": 0.006, "abbe_number": null, "onset_of_direct_absorption_at_1_per_μm_eV": 1.27, "onset_above_band_gap_eV": 0.18, "onset_of_direct_absorption_at_10_per_μm_eV": 2.55, "direct_absorption_at_589_nm_per_μm": 3.0, "efficiency_of_an_ideal_solar_cell_0.5_μm_thick_by_direct_absorption_percent": 27.0}, "ground_state": {"method": "r²SCAN+rVV10", "program": "dft", "energy_above_hull_meV_per_atom": 28, "magnetic_order": "none"}, "notes_on_the_results": {"notes": ["Every transition is moved up by 0.32 eV, which without the coupling would make the least direct gap 2.09 eV, as in HSE06. The coupling narrows r²SCAN's least direct gap by 1.00 eV, to 0.77 eV, which the shift makes 1.09 eV. It narrows r²SCAN's band gap by 1.00 eV, and the same change turns the 2.09 eV in HSE06 into 1.09 eV.", "Up to 8 eV, the mean ε₂, smoothed by 0.1 eV, has peaks of 2.7 at 2.9 eV, 2.7 at 3.7 eV, 2.9 at 4.7 eV and 2.6 at 5.5 eV.", "Light of 589 nm lies above the direct gap, so the index there is the real part of a complex one, which we haven't tested and which can change fast with the wavelength. The mean index rises by 0.1743 from 656 to 486 nm, for an Abbe number of 7.4, which doesn't count, since the crystal absorbs at or near those wavelengths.", "Sunlight (AM1.5G) offers 44.5 mA/cm² above the band gap of 1.09 eV, of which a film 500 nm thick on a mirror, with no reflection at its front, absorbs 37.2. With only the radiative loss of a perfect absorber with that gap, a film's efficiency would be 27.0%.", "Without the coupling, by the same functional and shift, absorption would reach 1 per μm at 2.13 eV, which is 0.04 eV above its band gap of 2.09 eV; at 589 nm the absorption would be 0.81 per μm and the index 2.26; a film's efficiency would be 19.6%."]}, "run_times": {"this_property": ["r²SCAN single point, 2 runs (15 atoms): 15 s (18 k-points) and 28 s (100 k-points) on 4 vCPUs (Intel Xeon).", "r²SCAN single point with band energies (15 atoms, 18 k-points, bands at 44 k-points): 15 s on 16 vCPUs (Intel Xeon).", "r²SCAN single point with band energies (15 atoms, 18 k-points, bands at 11 k-points): 26 s on 4 vCPUs (Intel Xeon).", "HSE06 single point (15 atoms, 18 k-points): 9 s on 16 vCPUs (AMD EPYC).", "r²SCAN+SOC single point with band energies (15 atoms, 18 k-points, with a search for the band edges over many further k-points): 26 s on 16 vCPUs (Intel Xeon).", "r²SCAN+SOC single point with independent-particle optics (15 atoms, 4×4×4 k-mesh, 12×12×12 k-mesh for the optics, 312 bands): 6.2 min on 16 vCPUs (AMD EPYC).", "r²SCAN single point with independent-particle optics (15 atoms, 4×4×4 k-mesh, 12×12×12 k-mesh for the optics, 156 bands): 85 s on 16 vCPUs (Intel Xeon).", "r²SCAN single point with independent-particle optics (15 atoms, 36 k-points, 156 bands, k·p interpolation between the k-points): 1.7 min on 4 vCPUs (Intel Xeon).", "Together these used 2.5 vCPU-hours."]}}